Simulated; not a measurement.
{"formula": "La2Zr2O7", "space_group": "C2/m", "property": "point defect", "of": {"defect": "Cl on O's site", "site": ["O", "2c", 0, 0, 0.5]}, "method": {"name": "HSE06 supercell at one k-point, with the atoms held where r²SCAN left them after a search in PBEsol, and corrected for its size", "program": "VASP 6.6.1, with our DFT code for the band gap and the permittivities, and pydefect 0.10.1 for the correction"}, "notes": ["Only the nearest neighbours are listed, so longer bonds may be left out.", "The remaining notes are on the crystal's structure and ground state.", "The gap in r²SCAN is typically 20 to 30% too narrow, by our tests."], "caution": "Some of these results are doubtful; see the notes after them.", "structure": {"cell": {"a": 7.189, "b": 10.04, "c": 5.651, "beta": 100.51}, "sites": [["La", "4g", 0, 0.3072, 0], ["Zr", "4i", 0.2531, 0, 0.4023], ["O", "2c", 0, 0, 0.5], ["O", "4i", 0.4412, 0, 0.7195], ["O", "8j", 0.2327, 0.1642, 0.2057]], "relaxed_in": "r²SCAN", "starting_structure": "a calculated one from the Alexandria database"}, "values": {"host_band_gap_eV": 5.64, "stable_charges": [1, 0, -1], "transition_levels": [{"charges": "+1/0", "above_valence_band_eV": 5.0, "below_conduction_band_eV": 0.64}, {"charges": "0/-1", "above_valence_band_eV": 5.18, "below_conduction_band_eV": 0.46}]}, "ground_state": {"method": "r²SCAN", "program": "our DFT code", "energy_above_hull_meV_per_atom": 156, "magnetic_order": "none"}, "notes_on_the_results": {"notes": ["Charges from +1 to −1 were calculated, in a supercell of 55 atoms whose images lie 9.9 Å apart. There, at one mean-value k-point, away from Γ, VASP relaxed 16 defect structures with PBEsol, and then, with r²SCAN, the best at each charge that the defect held. A relaxation stops, often at its first step in the second functional, once it is predicted to gain under 4 meV more in the first or 8 meV in the second, and that gain is counted. One that runs out of steps may have up to 50 meV left. The size correction (after Kumagai and Oba) uses a static permittivity of 10.1 to 15.3 by axis. Of three sites it is on the one that is lowest at a charge of +1, by 0.17 and 0.66 eV in PBEsol. Its other charges were started only there, and on another site its levels may differ.", "VASP then ran HSE06 on three of the defect's structures and on the perfect cell, with the atoms held. Those are the states that were stable in r²SCAN or might become so, and the hybrid hasn't tested any other charge. The valence-band top is the perfect cell's highest level, moved by r²SCAN's step from its k-point to the true top, and the gap of 5.6 eV is HSE06's by our DFT code.", "As the Fermi level rises through the gap, the defect's charge goes from +1 to 0, then −1. (+1/0) lies 5.00 eV above the valence-band top and 0.64 eV below the conduction-band bottom. (0/−1) lies 5.18 eV above the valence-band top and 0.46 eV below the conduction-band bottom.", "Counting from the valence-band top, the study from r²SCAN's energies, in the same gap, has (+1/0) at 4.73 eV; (0/−1) at 5.01 eV.", "At a charge of +1, it has 2 Zr at 2.53 to 2.57 Å and 3 O at 2.92 to 3.07 Å, where O had 2 Zr at 2.00 Å and 2 O at 3.05 Å, and lies 0.9 Å off the site. At a charge of 0, with one unpaired electron and 71% of the atoms' spin on two Zr, it has 2 Zr at 2.61 Å, 3 O at 2.79 to 3.01 Å and 2 La at 3.48 Å, where O had 2 Zr at 2.00 Å and 2 O at 3.05 Å, and lies 1.4 Å off the site. At a charge of −1, it has 2 Zr at 2.61 Å, 5 O at 2.76 to 3.12 Å and 3 La at 3.40 to 3.50 Å, where O had 2 Zr at 2.00 Å and 2 O at 3.05 Å, and lies 1.6 Å off the site.", "Much of the conduction-band bottom lies on La, whose 4f levels r²SCAN misplaces, so the defect's levels are less sure than usual.", "The charge 0 is stable by only 0.09 eV, which is within this method's error, so it may not be stable at all. HSE06 often makes so wide a gap too narrow, by a few tenths of an eV or, in the widest, by over 2 eV, so levels may lie further from one edge or both than is given, and one just inside the true gap may be missed.", "The remaining notes are on the crystal's structure and ground state.", "The crystal lies 156 meV per atom above another structure of this formula, a measured one (COD 2002248) in space group Fd-3m."], "on_the_method": {"known_error": "Twenty donors' levels were 0.13 eV from measured ones on average, but the eight deeper than 0.1 eV were 0.3 off and the worst 1.2."}}, "run_times": {"this_property": ["Our DFT code, r²SCAN single point (11 atoms, 48 k-points): 8 s on 4 vCPUs (AMD EPYC).", "Our DFT code, HSE06 single point with band energies (11 atoms, 30 k-points, bands at 3 k-points): 62 s on 16 vCPUs (AMD EPYC).", "Our DFT code, r²SCAN single point with band energies (11 atoms, 80 k-points, bands at 4 k-points): 9 s on 4 vCPUs (AMD EPYC).", "Our DFT code, r²SCAN DFPT Γ-point phonons, permittivity and Born charges with their ground state (11 atoms, 48 k-points, further k-points of its own for the field's response): 24 s on 16 vCPUs (AMD EPYC).", "pydefect, finite-size charge corrections, 16 runs: 2 to 3 s each on 4 vCPUs (AMD EPYC), summing to 41 s.", "Its runs, timed or not, include those on the perfect crystal, and the semilocal search for the defect's structures."]}}